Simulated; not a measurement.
{"formula": "KF·4H2O", "space_group": "P2_1/c", "property": "Bader charges", "method": {"name": "r²SCAN+rVV10, with Bader's analysis of the density", "program": "our DFT code", "known_error": "In our tests on over 100 crystals, our DFT code's and VASP's mean charges of an element differed by 0.01 e in the median, and by about 0.3 e at most, in perchlorates, where our DFT code's match a calculation with all the electrons."}, "notes": ["A Bader charge is not an oxidation state: in a salt it's usually smaller, and in an alloy it also counts how the atoms share the space.", "Our own script averages the atoms' charges, and gives any maximum of the density on a bond between two like atoms of a non-metal or metalloid to those atoms.", "The remaining notes are on the crystal's structure and ground state.", "The gap in r²SCAN+rVV10 is typically 20 to 30% too narrow, by our tests."], "structure": {"cell": {"a": 6.69, "b": 13.091, "c": 6.545, "beta": 90.5}, "sites": [["K", "4e", 0.1644, 0.1307, 0.5002], ["O", "4e", 0.0458, 0.1745, 0.108], ["O", "4e", 0.2143, 0.5691, 0.8885], ["O", "4e", 0.3016, 0.062, 0.8725], ["O", "4e", 0.4631, 0.6856, 0.1373], ["H", "4e", 0.0907, 0.6614, 0.4375], ["H", "4e", 0.1299, 0.1304, 0.0231], ["H", "4e", 0.2524, 0.5887, 0.7508], ["H", "4e", 0.3079, 0.6063, 0.9774], ["H", "4e", 0.304, 0.5097, 0.4141], ["H", "4e", 0.4334, 0.088, 0.9122], ["H", "4e", 0.4088, 0.7469, 0.6048], ["H", "4e", 0.4182, 0.6693, 0.2753], ["F", "4e", 0.337, 0.6314, 0.5098]], "relaxed_in": "r²SCAN+rVV10", "starting_structure": "a measured one from the Crystallography Open Database"}, "values": {"mean_charges_e": {"K": 0.89, "O": -1.27, "H": 0.62, "F": -0.82}, "mean_basin_volumes_Å3": {"K": 20.9, "O": 22.0, "H": 1.9, "F": 15.3}}, "ground_state": {"method": "r²SCAN+rVV10", "program": "our DFT code", "energy_above_hull_meV_per_atom": 0, "magnetic_order": "none"}, "notes_on_the_results": {"notes": ["The basins leave out 3% of the cell, where the density is under 0.001 electrons per bohr³."]}, "run_times": {"this_property": ["Our DFT code, r²SCAN+rVV10 single point with Bader charges (56 atoms, 64 k-points): 26 s on 16 vCPUs (AMD EPYC)."]}}